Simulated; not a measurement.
{"formula": "Sc8P3Te4S", "space_group": "R-3m", "property": "plasma frequency and Fermi velocity", "method": {"name": "r²SCAN", "program": "The DFT code and BoltzTraP2 26.3.1", "known_error": "In our tests on 28 metals, its plasma frequencies missed the measured ones by 13% in the median and were mostly too high, most of all in the magnets Fe and FeSn, at 1.7 and 2.6 times the measured."}, "notes": ["The sums over the Fermi surface are at 300 K, without spin–orbit coupling. The plasma frequency is Drude's, unscreened. All electrons are taken to have one mean free path λ, which isn't calculated. Correlations that make electrons heavier are left out."], "caution": "Some of these results are doubtful; see the notes after them.", "values": {"plasma_frequency_eV": 3.1, "rms_fermi_velocity_1e5_m_per_s": 4.2, "resistivity_times_mean_free_path_1e-16_ohm_m2": 23.1, "lowest_plasma_frequency_eV": 1.86, "highest_plasma_frequency_eV": 3.56, "resistivity_times_mean_free_path_along_best_axis_1e-16_ohm_m2": 17.8, "resistivity_times_mean_free_path_along_worst_axis_1e-16_ohm_m2": 56.5}, "structure": {"cell": {"a": 7.788, "c": 19.899}, "sites": [["Sc", "6c", 0, 0, 0.2351], ["Sc", "18h", 0.1642, 0.8358, 0.0985], ["P", "9d", 0.5, 0, 0.5], ["Te", "3a", 0, 0, 0], ["Te", "9e", 0.5, 0, 0], ["S", "3b", 0, 0, 0.5]], "relaxed_in": "r²SCAN", "starting_structure": "a calculated one from the Alexandria database"}, "ground_state": {"method": "r²SCAN", "program": "dft", "energy_above_hull_meV_per_atom": 34, "magnetic_order": "none"}, "notes_on_the_results": {"notes": ["The plasma frequency is 3.56 eV in the ab plane and 1.86 along c, with a root mean square of 3.10. On their own k-mesh, these sums have 0.45 states per eV and atom at the Fermi level.", "The resistivity times λ is 17.8 × 10⁻¹⁶ Ω m² in the ab plane and 56.5 along c, with a harmonic mean of 23.1.", "A check of the slopes at some points suggests that the interpolation makes the plasma frequency about 5% too low."]}, "run_times": {"this_property": ["r²SCAN single point with band energies, 21 runs (16 atoms, 5×5×5 k-mesh): from 9 s (bands at 32 k-points) to 2.8 min (bands at 1,489 k-points) on 16 vCPUs, summing to 20 min.", "BoltzTraP2, band interpolation and Boltzmann transport, 5 runs (16 atoms, 6 bands): from 3 s (80 irreducible k-points) to 13 s (1,313 irreducible k-points) on 4 vCPUs (AMD EPYC), summing to 29 s.", "BoltzTraP2, band interpolation and Boltzmann transport, 2 runs (16 atoms, 6 bands): 46 s (3,588 irreducible k-points) and 6.5 min (10,425 irreducible k-points) on 32 vCPUs (Intel Xeon).", "Together these used 9.3 vCPU-hours."]}}